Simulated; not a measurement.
{"formula": "AlSe", "space_group": "P-6m2", "property": "dielectric response", "method": {"name": "r²SCAN perturbation theory for the field, and r²SCAN+rVV10 finite displacements for the vibrations, at 0 K", "program": "dft", "known_error": "In our tests against measurements, in r²SCAN, electronic permittivities of main-group and closed-shell compounds were typically 4% too high (65 crystals), and static ones under 20 were 4% off (85, mostly measured at room temperature)."}, "notes": ["The indices and the reflectance, at normal incidence, hold well below the gap and above the vibrations, and the polarisability is by Clausius and Mossotti's relation. A single permittivity is a mean over directions, and the single index and the reflectance follow from the mean electronic permittivity. The principal indices are listed lowest first, and the birefringence is their spread.", "Tensors have x along a and y in the plane of a and b, and a Born tensor is that of the atom at its site's listed position, with a row for each direction of the field. An element's sites are numbered in the structure's order.", "The listed frequencies are harmonic, at Γ and transverse, with each degenerate set given once. Stability away from Γ wasn't calculated.", "The static permittivity is for a cell that keeps its shape, so it leaves out any part from a piezoelectric strain.", "The remaining notes are on the crystal's structure and ground state.", "The gap in r²SCAN+rVV10 is typically 20 to 30% too narrow, by our tests."], "structure": {"cell": {"a": 3.747, "c": 16.442}, "sites": [["Al", "2g", 0, 0, 0.0784], ["Al", "2h", "1/3", "2/3", 0.4216], ["Se", "2g", 0, 0, 0.352], ["Se", "2i", "2/3", "1/3", 0.148]], "relaxed_in": "r²SCAN+rVV10", "starting_structure": "a calculated one from the Alexandria database"}, "values": {"static_permittivity": 7.68, "electronic_permittivity": 5.94, "ionic_permittivity": 1.74, "refractive_index": 2.44, "principal_refractive_indices": [2.224, 2.538, 2.538], "birefringence": 0.314, "reflectance_below_the_gap": 0.175, "electronic_polarisability_Å3_per_formula_unit": 7.42, "static_permittivity_tensor": [[8.85, 0, 0], [0, 8.85, 0], [0, 0, 5.36]], "electronic_permittivity_tensor": [[6.44, 0, 0], [0, 6.44, 0], [0, 0, 4.94]], "born_charges_e": [{"site": "Al1", "mean": 1.7, "tensor": [[2.09, 0, 0], [0, 2.09, 0], [0, 0, 0.94]]}, {"site": "Al2", "mean": 1.7, "tensor": [[2.09, 0, 0], [0, 2.09, 0], [0, 0, 0.92]]}, {"site": "Se1", "mean": -1.7, "tensor": [[-2.09, 0, 0], [0, -2.09, 0], [0, 0, -0.92]]}, {"site": "Se2", "mean": -1.71, "tensor": [[-2.09, 0, 0], [0, -2.09, 0], [0, 0, -0.94]]}], "infrared_active_frequencies_cm-1": [21, 41, 298, 299, 321, 333], "permittivity_that_each_adds": [0.0, 0.0, 1.29, 0.31, 0.14, 0.0], "other_optical_frequencies_cm-1": [63, 66, 129, 135, 301, 301, 461, 461], "highest_polar_longitudinal_frequency_cm-1": 350}, "ground_state": {"method": "r²SCAN+rVV10", "program": "dft", "energy_above_hull_meV_per_atom": 11, "magnetic_order": "none"}, "notes_on_the_results": {"notes": ["Of the 1.74 that the ions add to the mean permittivity, 1.29 comes from the vibration at 298 cm⁻¹ (kinetic energy 75% Al and 25% Se) and 0.31 from that at 299 cm⁻¹ (74% Al and 26% Se). The polar vibrations' mean frequency, weighted by what each adds and taken over inverse squares, is 300 cm⁻¹. That leaves out those under 298 cm⁻¹, which together add under 0.01.", "The lowest optical vibration's kinetic energy is 74% Se and 26% Al, and the highest one's 94% Al."]}, "run_times": {"this_property": ["r²SCAN+rVV10 finite-difference Γ-point phonons with their ground state (8 atoms, 98 k-points): 49 s on 16 vCPUs (Intel Xeon).", "r²SCAN DFPT permittivity and Born charges with their ground state (8 atoms, 98 k-points, further k-points of its own for the field's response): 34 s on 4 vCPUs (AMD EPYC).", "Together these used 15 vCPU-minutes."]}}